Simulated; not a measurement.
{"formula": "Ba8HfTi7O24", "space_group": "I4mm", "property": "surface energy and band edges", "of": {"face": "(1 0 3)", "terminations": ["half a plane of Ba, with HfTiO4 at 0.53 Å beneath it as cut", "half a plane of Ba, with 2 O at 0.11 Å and Ti2O4 at 0.61 Å beneath it as cut"]}, "method": {"name": "r²SCAN on a slab", "program": "dft"}, "notes": ["Those differ slightly, which adds to the error of any difference between the runs, and can by itself fail a check.", "The cut leaves half of one plane on each side, and a face that ends in a whole plane can have very different values.", "The slab's two sides differ, so its energy and stress are their means, and any pair of numbers is in the order of the terminations.", "The slab is bare and stoichiometric. A learned potential (PET-OMat) chose its cut.", "The values leave out spin–orbit coupling.", "The remaining notes are on the crystal's structure and ground state.", "The gap in r²SCAN is typically 20 to 30% too narrow, by our tests."], "caution": "Some of these results are doubtful; see the notes after them.", "structure": {"cell": {"a": 8.004, "c": 16.408}, "sites": [["Ba", "8c", 0.2456, 0.2456, 0], ["Ba", "8c", 0.2483, 0.2483, 0.2525], ["Hf", "2a", 0, 0, 0.6262], ["Ti", "2a", 0, 0, 0.1311], ["Ti", "2a", 0, 0, 0.3797], ["Ti", "2a", 0, 0, 0.877], ["Ti", "4b", 0, 0.5, 0.1319], ["Ti", "4b", 0, 0.5, 0.3809], ["O", "2a", 0, 0, 0.2435], ["O", "2a", 0, 0, 0.4927], ["O", "2a", 0, 0, 0.7496], ["O", "2a", 0, 0, 0.9913], ["O", "4b", 0, 0.5, 0.2432], ["O", "4b", 0, 0.5, 0.4914], ["O", "8d", 0.2488, 0, 0.3715], ["O", "8d", 0.2488, 0, 0.1221], ["O", "8d", 0.2513, 0, 0.8718], ["O", "8d", 0.2582, 0, 0.6202]], "relaxed_in": "r²SCAN", "starting_structure": "an ordered model of a disordered alloy, made by putting other elements into a structure from the Materials Project or the Crystallography Open Database and relaxing it with the learned potential PET-OMat", "slab": {"atoms": 200, "thickness_A": 22.6, "surface_cell": {"a": 8.0, "b": 15.08, "gamma": 105.4}}}, "values": {"mean_surface_energy_J_per_m2": null, "ionisation_energy_eV": null, "electron_affinity_eV": null}, "ground_state": {"method": "r²SCAN", "program": "dft", "energy_above_hull_meV_per_atom": 6, "magnetic_order": "none"}, "notes_on_the_results": {"notes": ["As cut, the slab has an electric field inside, from a polar cut or from charge that passes between its sides, and it wasn't relaxed. Another termination of this face needn't have one. Such a field tilts a slab's levels, and makes its energy depend on its thickness. So its figures are unreliable, and none is given as a value.", "The cut breaks 27.5 Ba–O (2.78 to 2.96 Å), 6.9 Ti–O (1.81 to 2.31 Å) and 1.7 Hf–O (2.07 to 2.19 Å) bonds per nm², for the two new faces together."], "on_the_method": {"known_error": "None applies, since it gives no value."}}, "run_times": {"this_property": ["The learned potential PET-OMat, first guess at the structure, which DFT may not use (40 atoms): 9 s on 4 vCPUs (AMD EPYC).", "The learned potential PET-OMat, screening and relaxations of candidate slabs, 6 runs: from 76 s (at most 128 atoms, 1 face) to 8.2 min (at most 200 atoms, 5 faces) on 16 vCPUs, summing to 21 min.", "r²SCAN single point, 19 runs: from 23 s (80 atoms, 4 k-points, cell with vacuum) to 6.9 min (200 atoms, 9 k-points, cell with vacuum) on 16 vCPUs, summing to 55 min.", "r²SCAN single point, 6 runs (40 atoms): from 24 s (3×3×3 k-mesh) to 71 s (54 k-points) on 4 vCPUs (AMD EPYC), summing to 4.9 min.", "r²SCAN single point, 2 runs (200 atoms, 28 k-points, cell with vacuum): 13 to 15 min each on 32 vCPUs (AMD EPYC).", "r²SCAN relaxation in a fixed cell, 4 runs (cell with vacuum): from 47 s (80 atoms, 4 k-points, 7 steps) to 2.7 min (200 atoms, 2 k-points, 7 steps) on 16 vCPUs (AMD EPYC), summing to 6.0 min.", "r²SCAN single point with band energies, 2 runs (cell with vacuum): 2.6 min (120 atoms, 9 k-points, bands at 10 k-points) and 9.7 min (200 atoms, 6 k-points, bands at 14 k-points) on 16 vCPUs (AMD EPYC).", "r²SCAN single point with band energies (40 atoms, 16 k-points, bands at 1 k-point): 20 s on 4 vCPUs (AMD EPYC).", "HSE06 single point (40 atoms, 16 k-points): 51 s on 16 vCPUs (AMD EPYC).", "HSE06 single point (120 atoms, 2 k-points, cell with vacuum): 81 min on 32 vCPUs (Intel Xeon).", "HSE06 single point (80 atoms, 4 k-points, cell with vacuum): 81 min on 16 vCPUs (AMD EPYC).", "r²SCAN single point, 4 runs (120 atoms, cell with vacuum): from 3.5 min (9 k-points) to 16 min (49 k-points) on 16 vCPUs (AMD EPYC), summing to 39 min.", "Together these used 116 vCPU-hours.", "These runs were for 8 cuts of its faces together."]}}